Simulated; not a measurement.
{"formula": "Rb2MnS2", "space_group": "Ibam", "property": "relaxed structure and formation energy", "method": {"name": "r²SCAN+rVV10", "program": "dft", "known_error": "On compounds with a large volume per atom in our tests, it missed measured formation enthalpies by 0.06 eV per atom and volumes by 1.7% on average. Its competing phases and elements may have used any of our builds. Put on one zero, their energies agreed within 0.13 meV per atom in nine of ten, but about one magnetic run in fifty ended in another state."}, "notes": ["A learned potential took the relaxation's first steps, and DFT finished it. No distortion of lower symmetry was looked for, except any that an order of spins or orbitals brings, so the crystal may be unstable against one.", "The hull is built from a list of measured and predicted phases of these elements, in the same method. Most of those were relaxed by a learned potential and then loosely by DFT, which in a few left the potential's cell as it was.", "In our tests the cohesive energies of 22 transition metals missed by 0.4 eV per atom on average, and a compound carries its elements' errors in proportion.", "The formation energy is relative to bcc Rb, antiferromagnetic δ-Mn (lower in r²SCAN+rVV10 than its usual form) and orthorhombic S₈.", "Our list of phases has no other structure of this formula, so none was compared.", "Without a U, the gap in r²SCAN+rVV10 of a compound with moments on an open d shell can be several times too narrow.", "r²SCAN+rVV10 can choose the wrong magnetic order, or give one to a crystal that really has none."], "values": {"formation_energy_eV_per_atom": -1.34, "energy_above_hull_meV_per_atom": 0, "cohesive_energy_eV_per_atom": 3.59, "band_gap_eV": 2.64, "gap_is_direct": false, "least_direct_gap_eV": 2.75, "density_g_per_cm3": 3.36, "volume_Å3_per_atom": 28.7, "magnetic_order": "antiferromagnetic", "kind_of_order_is_decided_in_this_method": true, "net_moment_μB_per_formula_unit": 0.0, "dimensions_of_bonding": 3, "is_polar": false, "nearest_neighbours_Å": {"Mn–S": 2.41, "Rb–S": 3.31}, "neighbours": {"Rb": "6 S at 3.31 to 3.80 Å, 2 Mn at 3.48 Å and 2 Rb at 3.80 Å", "Mn": "4 S at 2.41 Å [MnS₄ tetrahedron, angles 100 to 114°]", "S": "2 Mn at 2.41 Å (80° apart) and 6 Rb at 3.31 to 3.80 Å"}, "shortest_distances_of_other_pairs_Å": {"Mn–Mn": 3.09}, "lowest_mixture_of_other_formulas": [{"formula": "Rb6MnS4", "space_group": "P6_3mc", "share_of_atoms": 0.55, "formation_energy_eV_per_atom": -1.291, "structure_is_by_analogy": true}, {"formula": "Rb2Mn3S4", "space_group": "Ibam", "share_of_atoms": 0.45, "formation_energy_eV_per_atom": -1.315, "structure_is_from": "the Materials Project"}], "energy_above_that_mixture_meV_per_atom": -38}, "measured": ["Measured at an unlisted temperature: a = 7.119 Å, b = 13.140 Å and c = 6.295 Å (Bronger et al., Zeitschrift für anorganische und allgemeine Chemie 574, 99, 1989; COD 1539892). The relaxed volume is 2.5% smaller. In the measured cell, the relaxed fractional coordinates put every atom within 0.02 Å of its measured place.", "Measured: volume 29.44 Å³/atom (diffraction)."], "structure": {"cell": {"a": 7.072, "b": 13.127, "c": 6.184}, "sites": [["Rb", "8j", 0.1561, 0.3516, 0], ["Mn", "4a", 0, 0, 0.25], ["S", "8j", 0.1856, 0.0997, 0]], "relaxed_in": "r²SCAN+rVV10", "before_relaxation": {"source": "a measured one from the Crystallography Open Database", "space_group": "Ibam", "cell": {"a": 7.119, "b": 13.14, "c": 6.295}, "sites": [["Rb", "8j", 0.1551, 0.3511, 0], ["Mn", "4a", 0, 0, 0.25], ["S", "8j", 0.1873, 0.1004, 0]]}}, "notes_on_the_results": {"notes": ["Through its 4 S, Mn shares edges with 2 Mn. That count leaves out Rb.", "The relaxed crystal is itself among the listed phases, one from the Materials Project, and the Materials Project or the COD lists a sample in its space group.", "The band gap is indirect, from a point near k = (0, 0, 0.4) to Γ. The least direct gap lies at Γ. Here k is in the reciprocal axes of the conventional cell."]}, "run_times": {"relaxation_and_ground_state": ["r²SCAN+rVV10 single point, 7 runs (spin-polarised): from 8 s (10 atoms, 32 k-points, light settings) to 17 s (20 atoms, 16 k-points, light settings) on 4 vCPUs (AMD EPYC), summing to 84 s.", "r²SCAN+rVV10 single point, 6 runs (spin-polarised): from 7 s (20 atoms, 16 k-points, light settings) to 11 s (10 atoms, 128 k-points) on 16 vCPUs (AMD EPYC), summing to 54 s.", "r²SCAN+rVV10 relaxation, 2 runs (10 atoms, 32 k-points, spin-polarised, 5 steps): 8 to 12 s each on 16 vCPUs (AMD EPYC).", "r²SCAN+rVV10 single point with band energies, 2 runs (10 atoms, 128 k-points, spin-polarised): 15 s (bands at 11 k-points) and 19 s (bands at 60 k-points) on 16 vCPUs (AMD EPYC).", "Together these used 34 vCPU-minutes."]}}